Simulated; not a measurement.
{"film": "amorphous Ga–Zn oxide (Ga:Zn = 1:1)", "defect": "one added H", "series": "Added H atoms in amorphous Ga–Zn oxide (Ga:Zn = 1:1), from site to site", "method": "Plane-wave PAW DFT in our DFT code, at the one k-point (¼, ¼, ¼) and at the film's own fixed lattice. r²SCAN found the structures, with the middle of a smooth cutoff at 330 eV in the searches and then at 540 eV. HSE06, DD-PBE0 and HISS are single points at those structures, at 510 eV. DD-PBE0 has 1/ε∞ = 0.306 of exact exchange, by the film's calculated ε∞, and HISS is a double range-separated hybrid. An even number of electrons was relaxed without spin, and then tested for a lower magnetic state in r²SCAN, but in the hybrids only at saddles with a narrow gap. \"HSE06, relaxed\" is no single point, but has each structure converged again in HSE06. At each charge DFT relaxed starting structures about the site, and for a full shell that stayed there a learned potential proposed more. The lowest form at the site was taken, which needn't be the lowest in the cell. Where hops were searched, it then settled, step by step, into any lower minimum that it reaches with its electrons kept, either over less than 0.2 eV or, if that minimum is no hop away, by a way no higher than its lowest hop. Values are for the settled form unless they say otherwise. H was searched throughout one sphere, of radius 3.5 Å about an O, so its forms lie at different places. At +1 it's a hydroxyl. At −1 it was searched as H⁻ on metal, and separately as a hydroxyl beside two electrons that metals trap within 4.2 Å of the H, and a level takes the lower of those in each method unless it says otherwise. That second search mostly began by drawing two metals together as the O between them made way. It had no learned potential, hops or settling, so how fast its form arises is unknown, and charge 0 wasn't started from it. A hop moves an O or H by over 1.5 Å to another site, or changes what an H is bonded to. It keeps any trapped electrons at every minimum and saddle on its way, and in r²SCAN has a barrier back of at least 0.15 eV. Its barrier is r²SCAN's highest saddle over the start, with no zero-point energy or correction for images. Where it has several, those within 0.1 eV of that one were tested too, and some lower ones, as where its prefactor is large. Its rate adds the waiting time over any of them that lengthens the wait by a quarter or more in some method. An untested one may still be the slowest. A rate is along that one way, and counts no time in any minimum but the start. A hop's end may fall further. A single hop may be undone, so these aren't the activation energies of diffusion. Climbing-image nudged elastic bands (NEBs) ran towards the likeliest neighbouring minima. A saddle was sought at each hump, and any that converged was relaxed down both sides, until saddles, or NEBs with no hump, joined the two ends, or a few rounds had run. The lowest hops found are given, with each sort of end in turn. Rates are from harmonic transition-state theory with quantum modes and no thermal expansion, times Skodje and Truhlar's tunnelling factor for a parabolic barrier. A prefactor is one saddle's rate divided by exp(−barrier/kT), so it includes the zero-point energy, which the barrier leaves out. Every method's rate has r²SCAN's prefactor, in which any other mode within 15 cm⁻¹ of zero counts as 15. The modes are the whole cell's, at the lower cutoff. Structures and charges are r²SCAN's. In, Ga and Zn count as bonded to O within 2.65, 2.35 and 2.5 Å, and to H within 2.45, 2.2 and 2.25. A bond to O is broken or made if it passes that by 0.15 Å on both sides. Coordinates are in Å from the O, the vacant site, the H or the middle of two H.", "film's_making": "The film is modelled by 8 cubic, periodic and stoichiometric cells of 162 atoms, with no surface and no hydrogen of their own. A learned potential cooled each from a melt, at 10 K/ps from 1,900 to 700 K, at no pressure. r²SCAN relaxed the cells to zero pressure, though a cube keeps a shear stress of about 1 GPa, and aged them: it put a vacancy (neutral, and +2) or a proton at each O, or a hydride beside each metal atom, relaxed, undid that and relaxed again, and kept any form that was over 0.04 eV lower with no O–O or metal–metal bond. A wider search can still find lower ones. A sputtered or ALD film isn't made so, and its structure may differ.", "known_errors": "At 34 sites r²SCAN's search was repeated with twice the effort and another seed. Of their 50 lowest barriers, 37 stayed within 0.05 eV. The rest moved by a median of 24%, and three several-fold, mostly as the defect began in another form. At the full cutoff and with opposite finite differences, 12 hops' r²SCAN prefactors moved by 0.08 of a decade (root mean square; 20%), but the harmonic approximation itself wasn't tested. Converged again in cells eight times as large, in r²SCAN at the lower cutoff, 61 barriers moved by 0.10 eV (root mean square; 12% of their mean), and most where the defect rearranges the film widely. Nine more had saddles whose filled level lay over r²SCAN's conduction edge or within 0.3 eV of it, and at least four of those ionised. Even with their electrons kept at the defect, the nine fell by 25% on average (17% in HSE06 at those structures), and two by over 75%. At the same structures, 31 r²SCAN barriers differed in VASP by 0.05 eV (root mean square; 6%). Against the RPA at the same structures, 36 barriers of defects with H were on average 12% lower in r²SCAN, and 7 to 8% in HSE06 and DD-PBE0, while HISS's scattered by 12%. For 24 of bare vacancies, the root mean square difference was 5% in HSE06 and DD-PBE0, 10% in r²SCAN and 14% in HISS. ", "lab_check": "We found no measurement of single hops in a film, or of H⁻'s, so only H⁺'s long-range diffusion was tested. For H⁺ in crystalline In₂O₃, HSE06's diffusivity at 450 °C was 6 times the measured one, within our bar of 30 times, but its activation energy was 44% (0.21 eV) too high, which misses our bar of 25%. In amorphous InGaZnO₄, HSE06's diffusivity (a geometric mean of eight cells) was off from four measured ones by a factor of 12 (from the logarithms' root mean square), within the bar of 30, being about 12 times too low at 100 °C and 19 times too high at 400. Its activation energy was 54% (0.44 eV) over the slope through those four, which misses the bar of 25%, and the other methods' were 46 to 68% over. The search was widened after the first comparison, in which HSE06 had a factor of 14 and 61%. The four are from one study, by way of a later paper's figure, of films rich in H whose ratio we took to be 1:1:1, and don't lie on one line: deuterium's slope up to 200 °C is 0.89 eV, and H's from 300 °C is 1.29. In crystalline ZnO, where we set no bar as measured slopes disagree, HSE06's diffusivity at 300 °C was about 85 times two measured ones, which traps may lower. Models of films' anneals and transistors' drift that were built on like calculations have missed their tests against measurements.", "cell": {"atoms": "Ga36 Zn36 O90", "side_Å": 12.64, "film's_density_g/cm³": 5.17}, "site": "cell 4, site 148, an O that was chosen at random, apart from its cell's others", "charges": [{"charge": "+1", "start": {"hydrogen_is": "a hydroxyl", "hydrogen": [{"nearest_O_Å": 0.968, "next_O_Å": 2.42, "between_those_O_Å": 2.9, "nearest_O's_metals": "Zn at 1.94 Å (4 O), Zn at 2.08 Å (4 O), Zn at 2.20 Å (4 O)", "Bader_charge_e": 0.57}]}, "search": "17 relaxations at neighbouring places, 55 NEBs and 66 saddles", "hops": [{"hop": "the proton moves to another O", "saddles_on_the_way": 3, "at_the_highest": "a rearrangement on the way", "H_moves_Å": [2.74], "film's_change": {"furthest_move": "Zn by 1.93 Å", "move_over_0.5_Å": "1 Zn", "bonds_broken": "2 Zn–O", "bonds_made": "1 Zn–O"}, "saddle": {"its_unstable_mode_moves_most": "Zn", "hydrogen": [{"nearest_O_Å": 0.974, "next_O_Å": 2.25, "between_those_O_Å": 2.96, "nearest_O's_metals": "Zn at 1.84 Å (2 O), Zn at 2.19 Å (4 O), Zn at 2.24 Å (4 O)", "Bader_charge_e": 0.58}], "atoms_within_3.5_Å_of_the_moving_H_xyz": "H 0.00 0.00 0.00; O -0.80 0.12 0.53; Zn -1.61 -1.49 0.20; O 0.45 -1.65 -1.47; Zn -1.91 1.22 -1.08; Zn -0.21 0.91 2.49; O 1.83 2.24 -0.09; Zn 2.57 0.71 1.18; Ga 0.33 -0.42 -2.92; O -1.35 0.26 -2.64; Zn 2.22 -1.86 -0.77; O -0.93 2.79 -0.73; O 3.06 -0.06 -0.58; O 1.62 0.36 2.75; Ga 2.57 1.44 -1.59; Ga 0.42 3.38 0.46", "imaginary_wavenumber_cm⁻¹": 109}, "end": {"hydrogen_is": "a hydroxyl", "hydrogen": [{"nearest_O_Å": 1.013, "next_O_Å": 1.69, "between_those_O_Å": 2.7, "nearest_O's_metals": "Zn at 1.98 Å (4 O), Ga at 1.98 Å (4 O), Zn at 2.35 Å (4 O)", "Bader_charge_e": 0.62}]}, "end_over_the_start_eV": {"r²SCAN": 0.25, "HSE06": 0.29, "DD-PBE0": 0.36, "HISS": 0.44, "HSE06, relaxed": 0.29}, "barrier_eV": {"r²SCAN": 0.68, "HSE06": 0.77, "DD-PBE0": 0.84, "HISS": 0.91, "HSE06, relaxed": 0.77}, "barrier's_range_across_methods": {"eV": 0.23, "percent_of_their_mean": 29}, "zero-point_change_eV": -0.05, "rates": {"100 °C": {"prefactor_THz": 25.0, "log10_of_the_rate_per_second": {"r²SCAN": 4.2, "HSE06": 3.0, "DD-PBE0": 2.1, "HISS": 1.1, "HSE06, relaxed": 3.0}, "range_in_decades": 3.1, "H's_rate_over_D's": 1.0}, "250 °C": {"prefactor_THz": 21.0, "log10_of_the_rate_per_second": {"r²SCAN": 6.7, "HSE06": 5.9, "DD-PBE0": 5.3, "HISS": 4.6, "HSE06, relaxed": 5.9}, "range_in_decades": 2.2, "H's_rate_over_D's": 1.0}, "400 °C": {"prefactor_THz": 20.0, "log10_of_the_rate_per_second": {"r²SCAN": 8.2, "HSE06": 7.6, "DD-PBE0": 7.0, "HISS": 6.5, "HSE06, relaxed": 7.5}, "range_in_decades": 1.7, "H's_rate_over_D's": 1.0}}}, {"hop": "the proton moves to another O", "saddles_on_the_way": 1, "H_moves_Å": [1.66], "film's_change": {"furthest_move": "O by 0.34 Å", "bonds_made": "1 Zn–O"}, "saddle": {"its_unstable_mode_moves_most": "H", "hydrogen": [{"nearest_O_Å": 1.194, "next_O_Å": 1.33, "between_those_O_Å": 2.51, "nearest_O's_metals": "Ga at 1.88 Å (4 O), Zn at 2.05 Å (4 O)", "Bader_charge_e": 0.61}], "atoms_within_3.5_Å_of_the_moving_H_xyz": "H 0.00 0.00 0.00; O -0.87 -0.54 0.62; O 0.93 0.82 -0.49; Zn -0.72 1.22 1.64; Zn 1.48 -0.23 -1.98; Ga -0.53 -2.29 1.23; O 1.11 1.00 2.48; O 0.48 -1.85 -2.17; Zn 2.11 1.75 0.97; Zn 0.46 2.18 -1.97; O -0.94 2.85 0.51; Ga -3.19 -0.63 -0.03; Ga -1.27 -1.60 -2.59; O -2.42 -1.99 -1.14; O -3.14 1.14 -0.32; O 0.79 -2.15 2.56", "imaginary_wavenumber_cm⁻¹": 1043}, "end": {"hydrogen_is": "a hydroxyl", "hydrogen": [{"nearest_O_Å": 0.975, "next_O_Å": 2.37, "between_those_O_Å": 3.07, "nearest_O's_metals": "Ga at 1.90 Å (4 O), Zn at 2.13 Å (4 O)", "Bader_charge_e": 0.59}]}, "end_over_the_start_eV": {"r²SCAN": 0.58, "HSE06": 0.63, "DD-PBE0": 0.67, "HISS": 0.74, "HSE06, relaxed": 0.63}, "barrier_eV": {"r²SCAN": 0.82, "HSE06": 0.88, "DD-PBE0": 0.94, "HISS": 1.05, "HSE06, relaxed": 0.88}, "barrier's_range_across_methods": {"eV": 0.23, "percent_of_their_mean": 25}, "zero-point_change_eV": -0.16, "rates": {"100 °C": {"prefactor_THz": 870.0, "log10_of_the_rate_per_second": {"r²SCAN": 3.9, "HSE06": 3.1, "DD-PBE0": 2.2, "HISS": 0.8, "HSE06, relaxed": 3.0}, "range_in_decades": 3.1, "H's_rate_over_D's": 4.7}, "250 °C": {"prefactor_THz": 200.0, "log10_of_the_rate_per_second": {"r²SCAN": 6.4, "HSE06": 5.8, "DD-PBE0": 5.2, "HISS": 4.2, "HSE06, relaxed": 5.8}, "range_in_decades": 2.2, "H's_rate_over_D's": 3.1}, "400 °C": {"prefactor_THz": 94.0, "log10_of_the_rate_per_second": {"r²SCAN": 7.8, "HSE06": 7.4, "DD-PBE0": 6.9, "HISS": 6.1, "HSE06, relaxed": 7.4}, "range_in_decades": 1.7, "H's_rate_over_D's": 2.5}}}, {"hop": "the proton moves to another O", "saddles_on_the_way": 2, "at_the_highest": "H turns on its O", "H_moves_Å": [4.14], "film's_change": {"furthest_move": "Zn by 0.41 Å", "bonds_made": "1 Zn–O"}, "saddle": {"its_unstable_mode_moves_most": "H", "hydrogen": [{"nearest_O_Å": 0.966, "next_O_Å": 2.33, "between_those_O_Å": 3.13, "nearest_O's_metals": "Ga at 1.90 Å (4 O), Ga at 2.06 Å (5 O)", "Bader_charge_e": 0.56}], "atoms_within_3.5_Å_of_the_moving_H_xyz": "H 0.00 0.00 0.00; O -0.08 0.96 0.00; Zn 0.47 -2.15 0.20; O -0.43 -1.82 -1.39; Ga -1.94 1.34 0.13; Ga 1.00 1.50 -1.67; O -2.84 -0.24 -0.18; O -0.81 -2.35 1.56; O 2.23 -1.79 0.67; O -0.35 0.84 -2.80; O 2.23 2.17 -0.35; Zn -1.38 -0.74 -2.75; O 2.43 0.36 -2.14; Ga 1.46 2.81 1.15; Zn -2.61 -1.96 0.85; Zn 3.08 -1.20 -0.89", "imaginary_wavenumber_cm⁻¹": 317}, "end": {"hydrogen_is": "a hydroxyl", "hydrogen": [{"nearest_O_Å": 0.971, "next_O_Å": 2.17, "between_those_O_Å": 3.08, "nearest_O's_metals": "Ga at 1.94 Å (4 O), Zn at 2.18 Å (4 O), Ga at 2.19 Å (5 O)", "Bader_charge_e": 0.58}]}, "end_over_the_start_eV": {"r²SCAN": 0.51, "HSE06": 0.56, "DD-PBE0": 0.59, "HISS": 0.67, "HSE06, relaxed": 0.56}, "barrier_eV": {"r²SCAN": 0.94, "HSE06": 0.97, "DD-PBE0": 0.99, "HISS": 1.02, "HSE06, relaxed": 0.97}, "barrier's_range_across_methods": {"eV": 0.08, "percent_of_their_mean": 9}, "zero-point_change_eV": -0.03, "other_saddles_that_slow_it": [{"over_r²SCAN's_highest_eV": {"r²SCAN": -0.05, "HSE06": -0.06, "DD-PBE0": -0.05, "HISS": -0.01}, "imaginary_wavenumber_cm⁻¹": 778, "zero-point_change_eV": -0.14, "prefactor_THz": {"100 °C": 140.0, "250 °C": 46.0, "400 °C": 26.0}}], "rates": {"100 °C": {"prefactor_THz": 15.0, "log10_of_the_rate_per_second": {"r²SCAN": 0.5, "HSE06": 0.1, "DD-PBE0": -0.2, "HISS": -0.7, "HSE06, relaxed": 0.0}, "range_in_decades": 1.2, "H's_rate_over_D's": 1.5}, "250 °C": {"prefactor_THz": 13.0, "log10_of_the_rate_per_second": {"r²SCAN": 4.0, "HSE06": 3.8, "DD-PBE0": 3.5, "HISS": 3.2, "HSE06, relaxed": 3.7}, "range_in_decades": 0.9, "H's_rate_over_D's": 1.5}, "400 °C": {"prefactor_THz": 13.0, "log10_of_the_rate_per_second": {"r²SCAN": 6.0, "HSE06": 5.8, "DD-PBE0": 5.6, "HISS": 5.3, "HSE06, relaxed": 5.8}, "range_in_decades": 0.7, "H's_rate_over_D's": 1.5}}, "notes": ["Its rates, and H's over D's (in r²SCAN), count the other saddle given too, while the barrier and the prefactor beside them are those of r²SCAN's highest alone. A height over it is from single points at both saddles, as the search left them, with spin tested only at a narrow gap. Relaxed HSE06 takes HSE06's."]}]}, {"charge": "−1", "start": {"hydrogen_is": "H on metal", "hydrogen": [{"nearest_O_Å": 2.676, "its_metals": "Ga at 1.55 Å (3 O)", "Bader_charge_e": -0.41}]}, "search": "22 relaxations at neighbouring places, 17 NEBs and 23 saddles", "ionising": "It can give electrons to the conduction band, as it becomes a hydroxyl. In r²SCAN the lowest such way found has its top 1.72 eV over the start. That is only an upper bound, and has no rate, since the band lies well over its true edge at this k-point.", "hops": [{"hop": "from H on metal to a hydroxyl", "saddles_on_the_way": 1, "H_moves_Å": [2.35], "film's_change": {"furthest_move": "Ga by 0.83 Å", "move_over_0.5_Å": "2 Ga, 2 Zn and 2 O", "bonds_broken": "2 Ga–O and 2 Zn–O", "bonds_made": "1 Ga–O and 2 Zn–O"}, "saddle": {"its_unstable_mode_moves_most": "H", "hydrogen": [{"nearest_O_Å": 1.333, "next_O_Å": 2.52, "between_those_O_Å": 3.0, "nearest_O's_metals": "Ga at 1.84 Å (4 O), Zn at 2.03 Å (5 O), Zn at 2.21 Å (5 O)", "its_metals": "Ga at 1.72 Å (2 O), Ga at 2.15 Å (4 O)", "Bader_charge_e": 0.11}], "atoms_within_3.5_Å_of_the_moving_H_xyz": "H 0.00 0.00 0.00; O 0.59 -0.38 1.13; Ga -0.86 -0.69 -1.32; Ga -1.04 -0.02 1.88; Zn 2.05 -1.11 -0.08; O 0.44 -2.09 -1.33; O -1.68 1.64 1.40; O -2.10 -1.47 1.28; Zn 2.41 1.69 -0.38; O 2.65 0.08 -1.52; O 1.39 2.71 0.94; O 1.13 2.48 -1.80; Zn -2.74 1.99 -0.32; Ga -0.62 2.26 -2.51; O 3.28 0.28 1.03; O -2.38 -1.32 -2.14; Zn 2.23 -0.36 2.62", "imaginary_wavenumber_cm⁻¹": 1127}, "end": {"hydrogen_is": "a hydroxyl", "hydrogen": [{"nearest_O_Å": 0.991, "next_O_Å": 1.83, "between_those_O_Å": 2.81, "nearest_O's_metals": "Ga at 1.88 Å (4 O), Zn at 2.14 Å (5 O), Zn at 2.20 Å (5 O)", "Bader_charge_e": 0.6}], "trapped_electrons": {"of_the_highest_filled_level": "Ga with 2 O has 39% (and gains 1.08 e)"}}, "end_over_the_start_eV": {"r²SCAN": 0.9, "HSE06": 0.92, "DD-PBE0": 1.03, "HISS": 1.22, "HSE06, relaxed": 0.91}, "barrier_eV": {"r²SCAN": 1.6, "HSE06": 1.66, "DD-PBE0": 1.75, "HISS": 1.91, "HSE06, relaxed": 1.66}, "barrier's_range_across_methods": {"eV": 0.31, "percent_of_their_mean": 18}, "zero-point_change_eV": -0.11, "rates": {"100 °C": {"prefactor_THz": 55000.0, "log10_of_the_rate_per_second": {"r²SCAN": -4.8, "HSE06": -5.7, "DD-PBE0": -6.9, "HISS": -9.0, "HSE06, relaxed": -5.6}, "range_in_decades": 4.2, "H's_rate_over_D's": 3.1}, "250 °C": {"prefactor_THz": 21000.0, "log10_of_the_rate_per_second": {"r²SCAN": 0.9, "HSE06": 0.3, "DD-PBE0": -0.5, "HISS": -2.1, "HSE06, relaxed": 0.4}, "range_in_decades": 3.0, "H's_rate_over_D's": 2.1}, "400 °C": {"prefactor_THz": 14000.0, "log10_of_the_rate_per_second": {"r²SCAN": 4.2, "HSE06": 3.7, "DD-PBE0": 3.1, "HISS": 1.9, "HSE06, relaxed": 3.7}, "range_in_decades": 2.3, "H's_rate_over_D's": 1.8}}, "notes": ["At the end, in r²SCAN, the highest filled level lies over the conduction edge or within 0.3 eV of it, so in a larger cell the band may take its electrons.", "Its prefactor is unusually large, as the modes are much softer at the saddle. The harmonic rate may be too high."]}, {"hop": "H moves among the metals", "saddles_on_the_way": 1, "H_moves_Å": [3.62], "film's_change": {"furthest_move": "O by 1.06 Å", "move_over_0.5_Å": "5 O and 1 Ga", "bonds_broken": "1 Ga–O and 3 Zn–O", "bonds_made": "3 Ga–O and 2 Zn–O"}, "saddle": {"its_unstable_mode_moves_most": "H", "hydrogen": [{"nearest_O_Å": 2.236, "its_metals": "Ga at 1.56 Å (3 O), Zn at 1.95 Å (4 O)", "Bader_charge_e": -0.4}], "atoms_within_3.5_Å_of_the_moving_H_xyz": "H 0.00 0.00 0.00; Ga 0.05 1.00 -1.19; Zn -0.63 -1.23 1.37; O -1.14 0.67 1.80; O 1.79 0.72 -1.63; O 1.71 1.50 1.37; O -1.39 0.49 -2.22; Zn 2.19 -1.52 0.27; O -1.72 -2.07 -0.15; O 1.22 -1.75 1.82; Ga 0.14 2.04 2.05; Zn -2.43 -1.01 -1.67; Zn 3.07 1.19 -0.02; Ga -2.82 1.15 1.26; O -0.53 2.86 -1.65", "imaginary_wavenumber_cm⁻¹": 98}, "end": {"hydrogen_is": "H on metal", "hydrogen": [{"nearest_O_Å": 2.489, "its_metals": "Ga at 1.70 Å (4 O), Zn at 1.83 Å (3 O), Zn at 2.01 Å (4 O)", "Bader_charge_e": -0.5}]}, "end_over_the_start_eV": {"r²SCAN": 0.51, "HSE06": 0.52, "DD-PBE0": 0.55, "HISS": 0.64, "HSE06, relaxed": 0.52}, "barrier_eV": {"r²SCAN": 1.74, "HSE06": 1.81, "DD-PBE0": 1.88, "HISS": 1.98, "HSE06, relaxed": 1.81}, "barrier's_range_across_methods": {"eV": 0.24, "percent_of_their_mean": 13}, "zero-point_change_eV": -0.06, "rates": {"100 °C": {"prefactor_THz": 240.0, "log10_of_the_rate_per_second": {"r²SCAN": -9.1, "HSE06": -10.1, "DD-PBE0": -11.0, "HISS": -12.4, "HSE06, relaxed": -10.0}, "range_in_decades": 3.3, "H's_rate_over_D's": 1.1}, "250 °C": {"prefactor_THz": 200.0, "log10_of_the_rate_per_second": {"r²SCAN": -2.5, "HSE06": -3.1, "DD-PBE0": -3.8, "HISS": -4.8, "HSE06, relaxed": -3.1}, "range_in_decades": 2.3, "H's_rate_over_D's": 1.1}, "400 °C": {"prefactor_THz": 190.0, "log10_of_the_rate_per_second": {"r²SCAN": 1.2, "HSE06": 0.7, "DD-PBE0": 0.2, "HISS": -0.6, "HSE06, relaxed": 0.7}, "range_in_decades": 1.8, "H's_rate_over_D's": 1.1}}}]}], "note_on_the_runs": "A run of rough relaxations has up to four, with the time of all and the steps of the longest.", "run_times": ["rough r²SCAN relaxations of a search, in our DFT code, 12 runs (163 atoms): 109 to 586 s each on 4 vCPUs (AMD EPYC, Intel Xeon).", "rough r²SCAN bands, with their saddles and descents, in our DFT code, 47 runs (163 atoms): 264 to 11,504 s each on 4 vCPUs (AMD EPYC, Intel Xeon).", "rough r²SCAN bands, with their saddles and descents, in our DFT code, 25 runs (163 atoms): 292 to 1,725 s each on 8 vCPUs (AMD EPYC, Intel Xeon).", "r²SCAN saddle search and single point, in our DFT code, 6 runs (163 atoms): 329 to 2,002 s each on 8 vCPUs (Intel Xeon).", "single points in HSE06, DD-PBE0, HISS, with the search for lower states, in our DFT code, 10 runs (163 atoms): 38 to 61 s each on one H100.", "HSE06 saddle search and single point, in our DFT code, 5 runs (163 atoms): 28 to 43 s each on one H100.", "r²SCAN relaxation and single point, in our DFT code, 5 runs (163 atoms): 298 to 465 s each on 8 vCPUs (Intel Xeon).", "HSE06 relaxation and single point, in our DFT code, 5 runs (163 atoms): 22 to 29 s each on one H100.", "the whole cell's rough r²SCAN force constants, by finite differences, in our DFT code, 2 runs (163 atoms): 4,089 to 5,167 s each on 16 vCPUs (AMD EPYC, Intel Xeon).", "the whole cell's rough r²SCAN force constants, by finite differences, in our DFT code, 6 runs (163 atoms): 167 to 225 s each on one H100.", "single points in r²SCAN, HSE06, DD-PBE0, HISS, with the search for lower states, in our DFT code, 2 runs (163 atoms): 37 to 39 s each on one H100."]}